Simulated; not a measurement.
{"title": "Selective deposition: a molecule's loss from a full layer of nPrCOOH [butanoic acid] on amorphous Si₃N₄ with 4.3 NH₂ and 4.3 NH per nm², by H₂ [hydrogen]", "notation": "A star marks what is bound to the surface. Where an atom or a bond is called the face's, it may be the layer's.", "scope": "Only a few sorts of loss were searched, and “the by-product” is whatever leaves the layer. No other isomer of what leaves was searched.", "series": [{"series": "Selective deposition: a molecule's loss from a layer of nPrCOOH [butanoic acid] on each surface, by H₂ [hydrogen]", "what_changes": "the surface"}, {"series": "Selective deposition: a molecule's loss from a layer of each inhibitor on amorphous Si₃N₄ with 4.3 NH₂ and 4.3 NH per nm², by H₂ [hydrogen]", "what_changes": "the inhibitor"}, {"series": "Selective deposition: a molecule's loss from a layer of nPrCOOH [butanoic acid] on amorphous Si₃N₄ with 4.3 NH₂ and 4.3 NH per nm², by each co-reactant", "what_changes": "the co-reactant"}], "method": {"slab": "The slab was cut from a glass that learned NEP potentials quenched from the melt, and that r²SCAN+rVV10 relaxed to zero stress. Its lower part is held, and the cut bonds there are capped with H. The learned PET-MAD-S 1.6 annealed both the glass and the slab's top, and r²SCAN+rVV10 then chose among several forms. It carries a layer of C₄H₇O₂ from nPrCOOH, held by O–Si bonds, in place of some of the face's NH₂ (nPrCOOH + NH₂* → C₄H₇O₂* + NH₃), with 5 in the cell, or 4.3 per nm². Learned potentials proposed that packing, and it's full by our own criterion. For each sort of loss up to three molecules were tried, from the half that the potential finds better held (or the nearest pairs, for a disulfide), and the easiest is given. A weaker one may go sooner, and the last ones later. For this record DFT relaxed all but the 39 held atoms of the slab's 155 (Si₃₁C₂₀H₅₃N₄₁O₁₀), in a periodic cell of 10.73 by 10.87 Å at 87° (1.16 nm²) that is 30 Å high.", "dft": "Plane-wave PAW DFT, with a cutoff of 540 eV (around which the plane waves fade out), the Γ point alone, Gaussian smearing of 0.01 eV and a dipole correction. Each gas is one molecule in a box, at the same cutoff. Structures were converged on r²SCAN+rVV10's own forces, to 0.03 eV/Å unless a doubt says otherwise, by our optimiser, in which a learned potential only chooses the next point. Each energy is then a single point with a search for lower electronic states, magnetic ones included. The values in HSE06-D3(BJ), optB88-vdW, rev-vdW-DF2 and ωB97M-V are such single points on r²SCAN+rVV10's structures, and not those methods' own minima or saddles.", "search_for_poses": "The bound state is the lowest unreacted one that the searches for reactions met, so only places near the reacting sites were tried.", "search_for_reactions": "The sorts of reaction were chosen by rule, from the molecule's groups and the face's sites. Each was searched with the potential PET-MAD (PET-MAD-S 1.6, learned from r²SCAN without spin), with D3(BJ) added, from many docked starts at a few sites of each kind, by climbing from half-made bonds and by driving them. DFT followed the likeliest paths of the likeliest sorts, going by their tops and by how firmly their products are held. A product is its own path's, and a lower one may lie at another site. A saddle has a negative curvature in DFT, and was followed down on both sides. No barrier was searched for between the gas, the bound state and a path's own start. A lower path, or another reaction altogether, may exist.", "warnings": "The optimiser's points go through the program's interface for dynamics, which can warn of a trajectory's energy whenever the search jumps to an unrelated structure. A real change of electronic state at a given structure shows against its single point, and is then listed as a doubt.", "states": "All of these are r²SCAN+rVV10's, unless a key names another method. An atom's number is its place in the cell, and a bonded neighbour is any atom within about 1.3 times the sum of the covalent radii, which at a saddle can be a mere contact. Energies count from the surface before the step, with any arriving gas far away. An imaginary wavenumber is from DFT's curvature along a direction that the optimiser's model gave, so its size is a lower limit. A slab's gap and edges are those of the whole thin slab at its k-points, surface states and underside included, so they aren't the material's own. Where a molecule has no bound empty level, its LUMO is a state of its box. The dipole is the whole cell's, and is positive where its positive end is on top. Lists of vibrations hold the other atoms still, and so can give a smaller imaginary one. Positions are those of the molecule and the atoms that hold it, with the vacuum along +z."}, "known_errors": ["This method's transition states missed our check against measurements: r²SCAN+rVV10 put 18 of 19, mostly of small molecules on silicon and metals, lower against the gas than experiments do, and was off by 0.38 eV on average (76% of their mean size, or 3.7 decades in a rate at 250 °C), and rev-vdW-DF2 by 0.30 eV (59%). A second check judged r²SCAN+rVV10's mean errors by pass marks that we fixed beforehand. Its measurements are mostly of small molecules, and its desorptions mostly of weakly bound ones, near 200 K. The 55 free-energy barriers to desorption from metals were 22% off, mostly too high, which passes, but is no better than guessing one value for all (rev-vdW-DF2 was 30% off, mostly too low, and misses). Without Au and Ag r²SCAN+rVV10's error is 32%, which would miss. The 31 on bare oxides and graphite were 18% off, which passes (rev-vdW-DF2 was 29% off, and misses). The 20 prefactors of desorption were 1.5 decades off, mostly too high, which only just passes, but is no better than guessing one value for all. The 16 free-energy barriers to a first reaction on metals were 26% off, mostly too low, which misses (rev-vdW-DF2 was 26% off, mostly too low, and misses). The 14 free-energy barriers to a layer's decomposition on metals were 51% off, mostly too high, which misses, and is no better than guessing one value for all (rev-vdW-DF2 was 50% off, and misses). The worst was four times too high, in a perfect layer that left its fragments no free site, and 3 more layers gave no value. The 10 chances that a precursor reacts at a collision were 4.2 decades off, too high in 8, which misses, and is no better than guessing one value for all (rev-vdW-DF2 was 4.0 decades off, too high in 8, and misses). About half of those references are our estimates from the dose that saturates a face, whereas the calculation is for its best site. The 12 chances that H₂ or CH₄ reacts at a collision with a metal were 1.6 decades off, too high in 12, which passes (rev-vdW-DF2 was 1.0 decades off, too high in 10, and passes). The 43 full layers' densities were 27% off, which misses. On metals the outcome was right for 42 of 43 molecules that react on heating, and 18 of 27 that leave whole, which misses. Another 5 of its slowest cases hadn't ended. No rate was checked for a precursor of Mo, Ru or Hf, on a native oxide, or for any precursor on a layer.", "Outside the rates, energies are electronic ones, extrapolated to no smearing, with no zero-point, thermal or entropy terms and no spin–orbit coupling. They hold for this slab and coverage, and the slab's size wasn't varied for this case.", "The layer is one small, perfect patch, and its neighbours' rearranging adds noise to every energy. A molecule beside a gap, a step or an earlier loss may go much sooner. One that has made further bonds to the face or to its neighbours, which this layer leaves out, may go much later.", "These are calculated steps on ideal slabs, and no forecast of whether or where a film grows, even where the methods agree. A rule that we built on such steps called 22 of 50 published cases of selective deposition rightly (44%), where always saying “no selectivity” gets 25.", "The Si₃N₄ slab isn't in its lowest form. The values here count from the slab as it was prepared, unless they say otherwise."], "doubts": ["This is one patch of 1.2 nm² of one glass, whose sites differ from each other and from other patches'. Its top has tetrahedra that share an edge, which may be unusually reactive.", "Some of these results are doubtful; see the notes after them."], "binding": {"value": {"quantity": "adsorption energy, which is negative where it binds. With its sign turned it's the barrier to desorption, if none lies in the way of adsorption", "eV": {"r²SCAN+rVV10": -0.09, "HSE06-D3(BJ)": -0.12, "optB88-vdW": -0.12, "rev-vdW-DF2": -0.11, "ωB97M-V": -0.1}, "agreement": "The slab's 5 methods with dispersion agree on the sign, and span 0.03 eV, about a value near zero."}, "held_by": "no bond or hydrogen bond, going by distances", "shortest_distances_Å": {"its H to the face's O": 2.61}, "states": {"the surface alone": {"bonded_neighbours_Å": {"H103": "C93 1.10", "O109": "C107 1.21"}, "bader_charges_e": {"H103": 0.03, "O109": -1.24}, "gap_eV": {"r²SCAN+rVV10": 3.96, "HSE06-D3(BJ)": 4.95}, "band_edges_from_the_vacuum_eV": {"r²SCAN+rVV10": {"highest_filled": -5.12, "lowest_empty": -1.17}, "HSE06-D3(BJ)": {"highest_filled": -5.76, "lowest_empty": -0.81}}, "dipole_e_Å": 0.1}, "the free molecule": {"bonded_neighbours_Å": {"H156": "H157 0.74", "H157": "H156 0.74"}, "bader_charges_e": {"H156": 0.0, "H157": 0.0}, "homo_lumo_gap_eV": {"r²SCAN+rVV10": 10.91, "HSE06-D3(BJ)": 11.49}}, "the bound molecule": {"bonded_neighbours_Å": {"H103": "C93 1.10", "O109": "C107 1.21", "H156": "H157 0.75", "H157": "H156 0.75"}, "bader_charges_e": {"H103": 0.03, "O109": -1.23, "H156": -0.03, "H157": 0.03, "sum over the atoms from the gas": 0.0}, "gap_eV": {"r²SCAN+rVV10": 4.0, "HSE06-D3(BJ)": 4.97}, "dipole_e_Å": 0.15}}, "vibrations": {"method": "r²SCAN+rVV10, harmonic, with imaginary wavenumbers written as negative", "moving_atoms": "H2", "zero_point_energy_less_the_reactants_eV": 0.05, "wavenumbers_per_cm": [4366, 336, 283, 174, 144, -12]}, "positions_Å": "C93 1.82 5.72 15.99; H103 0.90 6.30 15.89; C107 -2.96 7.62 15.11; O109 -1.75 7.61 15.12; H156 -0.26 7.50 18.12; H157 -0.58 7.50 17.45"}, "reactions": [{"sort": "the group's replacement by the co-reactant", "equation": "C₄H₇O₂* + H₂ → nPrCOOH + H*", "reacting_bonds": {"where_the_path's_search_began": "at a Si atom bonded to three N and one O, for the first molecule that was tried", "bonds_to_form": ["H157–O135", "H156–Si71"], "bonds_to_break": ["H156–H157", "O134–Si71"]}, "outcome": "One saddle was found on the path.", "values": [{"quantity": "barrier, from the bound molecule to the highest saddle", "eV": {"r²SCAN+rVV10": 1.87, "HSE06-D3(BJ)": 1.85, "optB88-vdW": 1.95, "rev-vdW-DF2": 1.83, "ωB97M-V": 2.14}, "agreement": "The slab's 5 methods with dispersion span 0.31 eV, or 17% of r²SCAN+rVV10's value."}, {"quantity": "energy of the highest saddle, from the reactants apart", "eV": {"r²SCAN+rVV10": 1.78, "HSE06-D3(BJ)": 1.74, "optB88-vdW": 1.83, "rev-vdW-DF2": 1.72, "ωB97M-V": 2.04}, "agreement": "The slab's 5 methods with dispersion agree on the sign, and span 0.32 eV, or 18% of r²SCAN+rVV10's value."}, {"quantity": "reaction energy with all the products on the surface, from the reactants apart", "eV": {"r²SCAN+rVV10": 0.4, "HSE06-D3(BJ)": 0.22, "optB88-vdW": 0.39, "rev-vdW-DF2": 0.33, "ωB97M-V": 0.51}, "agreement": "The slab's 5 methods with dispersion agree on the sign, and span 0.29 eV, or 72% of r²SCAN+rVV10's value."}, {"quantity": "reaction energy with the by-product in the gas, from the reactants apart", "eV": {"r²SCAN+rVV10": 1.23, "HSE06-D3(BJ)": 1.02, "optB88-vdW": 1.37, "rev-vdW-DF2": 1.07, "ωB97M-V": 1.34}, "agreement": "The slab's 5 methods with dispersion agree on the sign, and span 0.35 eV, or 28% of r²SCAN+rVV10's value."}, {"quantity": "desorption energy of the by-product, which includes the surface's relaxation afterwards, with no barrier searched for", "eV": {"r²SCAN+rVV10": 0.83, "HSE06-D3(BJ)": 0.8, "optB88-vdW": 0.99, "rev-vdW-DF2": 0.74, "ωB97M-V": 0.83}, "agreement": "The slab's 5 methods with dispersion agree on the sign, and span 0.25 eV, or 30% of r²SCAN+rVV10's value."}], "states": [{"state": "the path's start", "is": "a minimum", "energy_eV": 0.27, "lengths_Å": {"H157–O135": 2.36, "H156–Si71": 2.89, "H156–H157": 0.74, "O134–Si71": 1.64}}, {"state": "the saddle", "is": "a saddle", "energy_eV": 1.78, "lengths_Å": {"H157–O135": 1.27, "H156–Si71": 1.74, "H156–H157": 0.96, "O134–Si71": 1.8}, "angles_deg": {"H156–H157–O135": 163, "H157–H156–Si71": 108, "O134–Si71–H156": 82}, "imaginary_wavenumber_per_cm": 840, "bonded_neighbours_Å": {"Si71": "H156 1.74, N70 1.78, N66 1.81, N58 1.86, O134 1.80", "O134": "C133 1.29, Si71 1.80", "O135": "C133 1.26", "H156": "H157 0.96, Si71 1.74", "H157": "H156 0.96"}, "bader_charges_e": {"Si71": 3.13, "O134": -1.38, "O135": -1.18, "H156": -0.51, "H157": 0.43}, "gap_eV": {"r²SCAN+rVV10": 3.73, "HSE06-D3(BJ)": 4.77}, "dipole_e_Å": 0.31}, {"state": "the path's end", "is": "a minimum", "energy_eV": 0.4, "lengths_Å": {"H157–O135": 1.01, "H156–Si71": 1.48, "H156–H157": 3.27, "O134–Si71": 4.4}, "bonded_neighbours_Å": {"Si71": "H156 1.48, N66 1.75, N70 1.78, N58 1.81", "O134": "C133 1.22", "O135": "H157 1.01, C133 1.32", "H156": "Si71 1.48", "H157": "O135 1.01"}, "bader_charges_e": {"Si71": 3.08, "O134": -1.25, "O135": -1.23, "H156": -0.7, "H157": 0.63}, "gap_eV": {"r²SCAN+rVV10": 3.98, "HSE06-D3(BJ)": 4.92}, "dipole_e_Å": 0.15}, {"state": "the surface after the step", "is": "a minimum", "lengths_Å": {"H156–Si71": 1.48}, "bonded_neighbours_Å": {"Si71": "H156 1.48, N66 1.75, N70 1.78, N58 1.80", "H156": "Si71 1.48"}, "bader_charges_e": {"Si71": 3.08, "H156": -0.71}, "gap_eV": {"r²SCAN+rVV10": 3.93, "HSE06-D3(BJ)": 4.87}, "band_edges_from_the_vacuum_eV": {"r²SCAN+rVV10": {"highest_filled": -4.92, "lowest_empty": -0.99}, "HSE06-D3(BJ)": {"highest_filled": -5.55, "lowest_empty": -0.68}}, "dipole_e_Å": 0.23}, {"state": "the leaving gas", "is": "a molecule of C₄H₈O₂", "lengths_Å": {"H157–O135": 0.97}, "bonded_neighbours_Å": {"O134": "C133 1.20", "O135": "H157 0.97, C133 1.36", "H157": "O135 0.97"}, "bader_charges_e": {"O134": -1.23, "O135": -1.15, "H157": 0.59}, "homo_lumo_gap_eV": {"r²SCAN+rVV10": 6.03, "HSE06-D3(BJ)": 7.21}}], "vibrations_at_its_top": {"method": "r²SCAN+rVV10, harmonic, with imaginary wavenumbers written as negative", "moving_atoms": "C4H9O2Si", "zero_point_energy_less_the_reactants_eV": 0.13, "wavenumbers_per_cm": [3105, 3087, 3059, 3042, 3023, 3014, 3004, 1997, 1645, 1566, 1499, 1493, 1475, 1462, 1421, 1395, 1368, 1330, 1291, 1286, 1242, 1127, 1099, 1095, 1064, 952, 900, 878, 792, 707, 657, 609, 576, 508, 489, 461, 367, 312, 260, 227, 191, 186, 138, 104, 84, 74, 55, -818]}, "positions_Å": {"the saddle": "N58 -0.24 1.41 12.21; N66 2.15 2.66 12.55; N70 2.35 -0.06 13.35; Si71 1.23 1.32 13.34; C130 -0.79 0.42 18.82; C131 -0.56 -0.77 17.91; C132 -0.78 -0.46 16.43; C133 0.28 0.35 15.77; O134 0.06 0.63 14.53; O135 1.32 0.72 16.36; H136 -0.63 0.16 19.87; H137 -0.11 1.24 18.57; H138 -1.81 0.80 18.72; H139 -1.24 -1.59 18.18; H140 0.46 -1.15 18.04; H141 -0.87 -1.36 15.82; H142 -1.73 0.07 16.27; H156 1.82 2.14 14.75; H157 1.77 1.54 15.49", "the surface after the step": "N58 -0.23 1.36 12.22; N66 2.23 2.72 12.58; N70 2.35 -0.02 13.31; Si71 1.27 1.40 13.22; H156 0.84 1.74 14.59"}}], "rates": {"about": "Rates are by transition-state theory, from each named method's energies on r²SCAN+rVV10's structures, with a value for each temperature. The spread is the range of the methods' logarithms. rev-vdW-DF2 and optB88-vdW are close kin, so their agreement shows little. Gases are ideal, with their translation, rigid rotation, symmetry number and spin. Calculated vibrations are r²SCAN+rVV10's harmonic ones, of the whole molecule and of the surface's light atoms that it engages. A small imaginary one counts as real, and any under 50 cm⁻¹ is raised to that. Every site is taken to cover 0.2 nm², to match the calculated one, to ignore its neighbours and to trap each molecule that strikes it while it's empty. Desorption follows from that by detailed balance. “At once” marks a constant over kT/h, about 10¹³ s⁻¹, where this theory fails and no spread is given. A reaction's rate is how fast an unreacted site is converted for good, if that were its only reaction. A layer's group that leaves as a molecule counts as lost only once it's in the gas. The rate includes the wait for a molecule, so it can't exceed the collisions, and methods that all reach that limit may still differ on the barrier. Tunnelling, other conformers and a weakly bound molecule's free gliding are left out, so the spread isn't the whole error. These are single steps on an ideal face, and not rates of growth.", "celsius": [150, 250, 350, 450], "gas_pressure_Pa": 10, "log10_collisions_with_a_site_per_second": [5.3, 5.2, 5.2, 5.1], "the_whole_molecule": {"vibrations": "calculated", "entropy_of_adsorption_J_per_mol_K_at_250_C_and_1_bar": -71, "desorption": {"log10_prefactor_per_second_at_250_C": 12.7, "arrhenius_activation_energy_eV_at_250_C": {"rev-vdW-DF2": 0.02, "optB88-vdW": 0.03, "HSE06-D3(BJ)": 0.02, "ωB97M-V": 0.0}, "log10_rate_constant_per_second": {"r²SCAN+rVV10": [12.8, 12.8, 12.8, 12.7], "rev-vdW-DF2": [12.5, 12.6, 12.6, 12.6], "optB88-vdW": [12.4, 12.4, 12.5, 12.5], "HSE06-D3(BJ)": [12.4, 12.5, 12.5, 12.5], "ωB97M-V": [12.7, 12.7, 12.7, 12.7], "spread": [0.4, 0.4, 0.3, 0.2]}}, "log10_share_of_sites_taken_if_it_did_not_react": {"r²SCAN+rVV10": [-7.5, -7.6, -7.6, -7.6], "rev-vdW-DF2": [-7.3, -7.4, -7.4, -7.4], "optB88-vdW": [-7.1, -7.2, -7.3, -7.3], "HSE06-D3(BJ)": [-7.2, -7.3, -7.4, -7.4], "ωB97M-V": [-7.4, -7.5, -7.5, -7.5], "spread": [0.4, 0.4, 0.3, 0.3]}}, "reactions": [{"equation": "C₄H₇O₂* + H₂ → nPrCOOH + H*", "vibrations": "calculated", "over_its_transition_state_from_the_bound_molecule": {"log10_prefactor_per_second_at_250_C": 9.9, "arrhenius_activation_energy_eV_at_250_C": {"r²SCAN+rVV10": 1.85, "rev-vdW-DF2": 1.81, "optB88-vdW": 1.93, "HSE06-D3(BJ)": 1.83, "ωB97M-V": 2.11}, "log10_rate_constant_per_second": {"r²SCAN+rVV10": [-12.1, -7.9, -5.1, -3.0], "rev-vdW-DF2": [-11.7, -7.6, -4.8, -2.8], "optB88-vdW": [-13.1, -8.7, -5.7, -3.6], "HSE06-D3(BJ)": [-11.9, -7.7, -4.9, -2.9], "ωB97M-V": [-15.3, -10.5, -7.2, -4.9], "spread": [3.6, 2.9, 2.4, 2.1]}}, "log10_reverse_rate_constant_per_second": {"r²SCAN+rVV10": [-3.1, -0.2, 1.8, 3.2], "rev-vdW-DF2": [-3.3, -0.4, 1.6, 3.1], "optB88-vdW": [-3.8, -0.8, 1.3, 2.8], "HSE06-D3(BJ)": [-4.7, -1.5, 0.7, 2.2], "ωB97M-V": [-4.9, -1.7, 0.5, 2.1], "spread": [1.8, 1.5, 1.3, 1.1]}, "desorption_of_its_by_product": {"log10_prefactor_per_second_at_250_C": 17.6, "arrhenius_activation_energy_eV_at_250_C": {"r²SCAN+rVV10": 0.75, "rev-vdW-DF2": 0.66, "optB88-vdW": 0.91, "HSE06-D3(BJ)": 0.72, "ωB97M-V": 0.75}, "log10_rate_constant_per_second": {"r²SCAN+rVV10": [8.6, 10.4, 11.5, 12.3], "rev-vdW-DF2": [9.7, 11.2, 12.2, 13.0], "optB88-vdW": [6.8, 8.9, 10.3, 11.2], "HSE06-D3(BJ)": [9.0, 10.7, 11.8, 12.5], "ωB97M-V": [8.6, 10.4, 11.5, 12.3], "spread": [2.9, 2.3, 1.9, 1.8]}}, "log10_chance_that_a_colliding_molecule_reacts_before_it_leaves": {"r²SCAN+rVV10": [-24.9, -20.7, -17.8, -15.8], "rev-vdW-DF2": [-24.2, -20.1, -17.4, -15.4], "optB88-vdW": [-25.5, -21.1, -18.2, -16.1], "HSE06-D3(BJ)": [-24.4, -20.3, -17.5, -15.4], "ωB97M-V": [-28.0, -23.2, -19.9, -17.5], "spread": [3.8, 3.1, 2.5, 2.1]}, "log10_rate_per_site_per_second": {"r²SCAN+rVV10": [-19.7, -15.5, -12.7, -10.6], "rev-vdW-DF2": [-19.0, -14.9, -12.2, -10.2], "optB88-vdW": [-20.2, -15.9, -13.0, -10.9], "HSE06-D3(BJ)": [-19.1, -15.0, -12.3, -10.3], "ωB97M-V": [-22.7, -18.0, -14.7, -12.4], "spread": [3.7, 3.1, 2.5, 2.2]}}]}, "notes_on_the_results": {"doubts": ["The layer is crowded, in that its weakest molecule gains 0.3 eV less than a lone one in r²SCAN+rVV10. Any one molecule's loss can relieve that, so a fast loss may only thin the layer."]}, "run_times": ["r²SCAN+rVV10 relaxation, with the learned potential PET-MAD choosing the steps, 6 runs (143 to 157 atoms): 80 to 180 s each on 16 vCPUs (AMD EPYC, Intel Xeon).", "r²SCAN+rVV10 single point, with a search for lower electronic states, 9 runs (143 to 157 atoms): 42 to 183 s each on 16 vCPUs (AMD EPYC, Intel Xeon).", "r²SCAN+rVV10 relaxation of a molecule in the DFT code, with the learned potential PET-MAD choosing the steps, 2 runs (2 to 14 atoms): 13 to 33 s each on 8 vCPUs (AMD EPYC).", "r²SCAN+rVV10 single point of a molecule in the DFT code, with a search for lower electronic states, 2 runs (2 to 14 atoms): 18 to 43 s each on 8 vCPUs (AMD EPYC).", "search for the step's paths with the learned potential PET-MAD and D3(BJ) (157 atoms): 2,966 s on 32 vCPUs (AMD EPYC).", "r²SCAN+rVV10 search for saddles and their ends in the DFT code, with the learned potential PET-MAD choosing the steps (157 atoms): 2,219 s on 16 vCPUs (Intel Xeon).", "anneals by molecular dynamics, and relaxations with a learned potential, and not DFT (143 atoms): 59 s on one shared H100.", "rev-vdW-DF2 single point of a molecule in the DFT code, with a search for lower electronic states, 2 runs (2 to 14 atoms): 10 to 29 s each on 8 vCPUs (AMD EPYC).", "optB88-vdW single point of a molecule in the DFT code, with a search for lower electronic states, 2 runs (2 to 14 atoms): 10 to 28 s each on 8 vCPUs (AMD EPYC).", "HSE06-D3(BJ) single point of a molecule in the DFT code, with a search for lower electronic states, 2 runs (2 to 14 atoms): 9 to 40 s each on 8 vCPUs (AMD EPYC).", "ωB97M-V single point of a molecule in the DFT code, with a search for lower electronic states, 2 runs (2 to 14 atoms): 25 to 125 s each on 8 vCPUs (AMD EPYC).", "rev-vdW-DF2 single point, with a search for lower electronic states (155 atoms): 32 s on 16 vCPUs (AMD EPYC).", "optB88-vdW single point, with a search for lower electronic states (155 atoms): 44 s on 16 vCPUs (AMD EPYC).", "HSE06-D3(BJ) single point, with a search for lower electronic states (155 atoms): 405 s on 16 vCPUs (Intel Xeon).", "ωB97M-V single point, with a search for lower electronic states (155 atoms): 649 s on 16 vCPUs (AMD EPYC).", "rev-vdW-DF2 single points on 4 structures in the DFT code, with a search for lower electronic states (157 atoms): 443 s on 16 vCPUs (Intel Xeon).", "optB88-vdW single points on 4 structures in the DFT code, with a search for lower electronic states (157 atoms): 169 s on 16 vCPUs (AMD EPYC).", "HSE06-D3(BJ) single points on 4 structures in the DFT code, with a search for lower electronic states (157 atoms): 1,001 s on 16 vCPUs (AMD EPYC).", "ωB97M-V single points on 4 structures in the DFT code, with a search for lower electronic states (157 atoms): 3,551 s on 16 vCPUs (Intel Xeon).", "r²SCAN+rVV10 force constants by finite differences in the DFT code, 9 runs (143 to 157 atoms): 199 to 1,292 s each on 16 vCPUs (AMD EPYC, Intel Xeon).", "r²SCAN+rVV10 force constants by finite differences in the DFT code, 2 runs (2 to 14 atoms): 25 to 421 s each on 8 vCPUs (AMD EPYC)."]}